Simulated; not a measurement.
{"formula": "AgCl2", "space_group": "C2/m", "property": "magnetic ground state among collinear orders", "method": {"name": "r²SCAN+rVV10", "program": "dft", "known_error": "On insulators without a U in our tests, it told rightly whether a magnet has a net moment or is an antiferromagnet in 124 of 135, missed measured ordered moments by 0.4 μB on average, and gave an order to 9 of 22 that really have none. Its competing phases and elements may have used any of our builds. Put on one zero, their energies agreed within 0.13 meV per atom in nine of ten, but about one magnetic run in fifty ended in another state."}, "notes": ["The moments are spins alone, and a site's is that within a sphere whose radius is about 0.4 of its atom's shortest bond.", "Without a U, the gap in r²SCAN+rVV10 of a compound with moments on an open d shell can be several times too narrow."], "caution": "Some of these results are doubtful; see the notes after them.", "structure": {"cell": {"a": 7.164, "b": 3.561, "c": 6.73, "beta": 123.28}, "sites": [["Ag", "2a", 0, 0, 0], ["Cl", "4i", 0.5061, 0, 0.2556]], "relaxed_in": "r²SCAN+rVV10", "starting_structure": "a calculated one, made by putting other elements into a structure from the Materials Project or the Crystallography Open Database and relaxing it with the learned potential PET-OMat"}, "values": {"magnetic_order": "antiferromagnetic", "kind_of_order_is_decided_in_this_method": true, "net_moment_μB_per_formula_unit": 0.0, "site_moments_μB": {"Ag": [0.35, -0.35], "Cl": [0.21, -0.21, 0.0]}, "list_of_orders": [{"order": "the ground state's order (spins opposed in half of the Ag–Ag pairs at 3.58 Å, 1/4 at 3.97 Å and 3/4 at 6.02 Å)", "energy_meV_per_magnetic_atom": -16.1}, {"order": "spins opposed in none of the Ag–Ag pairs at 3.58 Å, none at 3.97 Å and all at 6.02 Å", "energy_meV_per_magnetic_atom": -13.2}, {"order": "spins opposed in none of the Ag–Ag pairs at 3.58 Å, all at 3.97 Å and none at 6.02 Å", "energy_meV_per_magnetic_atom": -13.2}, {"order": "spins opposed in half of the Ag–Ag pairs at 3.58 Å, 3/4 at 3.97 Å and 1/4 at 6.02 Å", "energy_meV_per_magnetic_atom": -11.8}, {"order": "parallel spins", "energy_meV_per_magnetic_atom": 0}, {"order": "spins opposed in all of the Ag–Ag pairs at 3.58 Å, half at 3.97 Å and half at 6.02 Å", "energy_meV_per_magnetic_atom": 17.1}]}, "ground_state": {"method": "r²SCAN+rVV10", "program": "dft", "energy_above_hull_meV_per_atom": 7}, "notes_on_the_results": {"notes": ["By their coarse meshes of k-points, the list's energies can be several meV off.", "Learned potentials relaxed some other structures of this formula and put them higher, and DFT didn't calculate them, so one may still be lower.", "Spins are opposed in half of the Ag–Ag pairs at 3.56 Å and in 1/4 at 4.00 Å.", "This is the lowest state found from 13 collinear starts. The list's distances and energies, per Ag, are from rougher runs with fewer k-points, on the structure relaxed from parallel spins. With the two compared states relaxed and with the full k-points, this state lies 26 meV per Ag below parallel spins. The list leaves out further states, from −0.1 up. In the list, the state at 0 is a metal.", "By our own fit to the orders' energies, the couplings compete. So a non-collinear order, which this search leaves out, is likely to be lower.", "In its magnetic order, a distortion shifts atoms by up to 0.02 Å, which is averaged out in the structure that is given."]}}